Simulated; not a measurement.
{"formula": "NbW3", "space_group": "P4/mmm", "property": "optical response and colour of a metal", "method": {"name": "r²SCAN", "program": "dft", "known_error": "In our tests on 21 metals, its reflectance near 633 nm missed the measured one by 4 percentage points in the median, but by 19 to 28 in copper, TiN and AuAl₂, and in an earlier test by 38 in VN."}, "notes": ["The spectrum is that of independent particles, without local fields or spin–orbit coupling. The free electrons' damping isn't calculated, but taken as 0.1 eV. The transitions between bands are smeared by 0.1 eV, and their lifetimes, which would smooth peaks and dips, are left out.", "A reflectance is a flat surface's at normal incidence, and the colour is that of its mirror reflection in daylight. They and ε are means over polarisations. The film is free-standing and has that mean ε, and the sunlight is AM1.5G. The sphere is far smaller than the wavelength, and a value for a range is a mean over photon energy.", "The lowest plasmon is taken as the first energy at which ε₁ rises through zero with an ε₂ under 2, or under 5 if that zero is sharp. The strongest peak of energy loss can lie far higher. Over 8 eV ε₁ often grazes zero, so the plasmon can be many eV wide, and another zero could have counted. Its energy hasn't been tested against measurement."], "values": {"unscreened_plasma_energy_of_free_electrons_eV": 7.15, "polarisation_of_plasmon_and_onset": "none, as they are those of the mean ε", "lowest_plasmon_eV": 15.21, "interband_onset_eV": null, "reflectance_percent": {"450 nm": 53, "550 nm": 55, "633 nm": 59, "650 nm": 60}, "permittivity_at_633_nm": {"ε1": -3.5, "ε2": 24}, "interband_ε2": {"0.5 eV": 22, "0.75 eV": 28, "1 eV": 32, "1.25 eV": 32, "1.5 eV": 30, "2 eV": 23, "3 eV": 20, "5 eV": 22}, "plasmonic_quality_−ε1/ε2_at_633_nm": 0.14, "colour_CIELAB": {"L*": 79, "a*": 2, "b*": 2, "C*": 3}, "sunlight_absorbed_by_an_opaque_piece_percent": 36, "daylight_through_a_10_nm_film_percent": 19, "width_of_hyperbolic_range_eV": 0.0, "absorption_of_a_small_sphere_in_water_um2_per_um3": {"400 to 700 nm": 12, "700 to 1350 nm": 4.2}, "mean_interband_ε2_from_800_to_2500_nm": 29}, "structure": {"cell": {"a": 4.52, "c": 3.195}, "sites": [["Nb", "1a", 0, 0, 0], ["W", "1c", 0.5, 0.5, 0], ["W", "2e", 0, 0.5, 0.5]], "relaxed_in": "r²SCAN", "starting_structure": "a calculated one from the Alexandria database"}, "ground_state": {"method": "r²SCAN", "program": "dft", "energy_above_hull_meV_per_atom": 10, "magnetic_order": "none"}, "notes_on_the_results": {"notes": ["The free electrons' plasma energy is 7.15 eV (7.1 across c and 7.2 along c). The mean ε₁ first rises through zero at 2.19 eV, but with an ε₂ of 22 that is too damped to count as a plasmon. The lowest zero that is sharp, or has little loss, is the plasmon at 15.21 eV.", "Up to 8 eV, the mean ε₂ of the transitions between bands has local peaks of 32 at 1.1 eV and 24 at 5.4 eV. It is already over 1 at 0.3 eV, the lowest energy that is looked at, so no onset is given. A clear window, in which it stays under 1 just above the plasmon, is looked for only where the plasmon lies under 5 eV.", "The absorption of a small sphere of it in water has no strong, clear peak between 0.5 and 5 eV. The sphere's plasmon needs ε₁ near −3.5 and a small ε₂.", "From 3.11 eV to 3.30 eV, ε₁ is negative for one polarisation and positive for another, and that is the widest of several such stretches. But to count as hyperbolic it has to be larger in size than ε₂ in both, and no such range is 0.05 eV wide. Within that stretch it comes nearest at 3.19 eV, where ε is 0.62 + 20i across c and −0.63 + 20i along c.", "The remaining notes are on the crystal's structure and ground state.", "The crystal lies 10 meV per atom above another structure of this formula, one built by analogy with a form of TaW₃, in space group Fm-3m."]}, "run_times": {"this_property": ["r²SCAN single point with independent-particle optics (4 atoms, 882 k-points, 441-point k-mesh for the optics, 69 bands, k·p interpolation between the k-points): 70 s on 4 vCPUs (Intel Xeon)."]}}